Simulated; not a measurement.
{"formula": "Y3Ni2Ga7", "space_group": "Cmmm", "property": "electron–phonon coupling and superconductivity", "method": {"name": "Harmonic phonons and their coupling to the electrons by linear response in r²SCAN, without spin–orbit coupling, and then the isotropic Eliashberg equations, with an assumed μ* of 0.13, the conventional value (arXiv:cond-mat/9604124), which we take at the phonons' root mean square energy", "program": "dft", "known_error": "In our tests on 39 superconductors it gave 0.3 to 5.5 times the measured transition temperature, and typically 1.3 times, on 20 its λ was typically 1.5 times the value inferred from experiment, and a few metals that hardly superconduct, or don't, got transitions of up to 12 K."}, "notes": ["The mesh of phonons stands for a supercell 12 Å wide. The electrons' smearing of 0.4 eV, with which the phonons were calculated, can hide a weak charge-density wave. For the sums over the Fermi surface, the phonons and their coupling were interpolated onto a much denser mesh.", "Spin fluctuations are left out, and if they are strong here they would lower the transition, or remove it.", "Our own script gets the gap at 0 K, which is Δ and not 2Δ, from the isotropic transition by Mitrović's fit, the coherence length from that gap, and the penetration depth from λ and the plasma energy, as means over directions for a crystal without defects."], "values": {"electron_phonon_coupling_lambda": 0.49, "lambda_by_the_element_that_moves": {"Y": 0.13, "Ni": 0.05, "Ga": 0.3}, "three_lowest_branches_share_of_lambda_percent": 23, "most_strongly_coupled_share_of_the_zone_that_gives_half_of_lambda_percent": 47, "superconducting_temperature_K": 0.91, "superconducting_temperature_at_other_mu_star_K": {"0.10": 1.6, "0.16": 0.46}, "superconducting_temperature_anisotropic_K": 1.1, "superconducting_temperature_by_mcmillans_formula_K": 1.0, "superconducting_temperature_by_allen_and_dynes_formula_K": 1.0, "superconducting_gap_meV": 0.14, "gap_spread_percent": 60, "london_penetration_depth_nm": 57, "coherence_length_nm": 540, "sommerfeld_coefficient_with_phonon_enhancement_mJ_per_K2_per_mol_of_formula_units": 19, "states_of_both_spins_at_fermi_level_per_eV_per_atom": 0.45, "plasma_energy_eV": 4.3, "root_mean_square_fermi_speed_1e6_m_per_s": 0.53, "coupling_weighted_logarithmic_mean_phonon_energy_meV": 13, "coupling_weighted_root_mean_square_phonon_energy_meV": 16, "lambda_times_mean_square_phonon_energy_meV2": 120, "phonon_energy_below_which_half_of_lambda_lies_meV": 12, "highest_phonon_energy_meV": 36}, "structure": {"cell": {"a": 4.14, "b": 25.506, "c": 4.148}, "sites": [["Y", "2a", 0, 0, 0], ["Y", "4j", 0, 0.3181, 0.5], ["Ni", "4i", 0, 0.1303, 0], ["Ga", "2c", 0.5, 0, 0.5], ["Ga", "4i", 0, 0.2223, 0], ["Ga", "4i", 0, 0.4139, 0], ["Ga", "4j", 0, 0.0863, 0.5]], "relaxed_in": "r²SCAN", "starting_structure": "a calculated one from the Alexandria database"}, "ground_state": {"method": "r²SCAN", "program": "dft", "energy_above_hull_meV_per_atom": 25, "magnetic_order": "none"}, "notes_on_the_results": {"notes": ["The anisotropic transition temperature is from equations that let the gap vary over the Fermi surface, and follow the density of states away from the Fermi level. At a quarter of that temperature, the middle 90% of the states at the Fermi level have gaps of 0.11 to 0.20 meV, a spread of 60% of their mean.", "With an eighth of the points on the mesh for the Fermi surface, λ comes out within 1%, and the transition within 0.1 K. The full mesh's density of states is within 3% of the converged one. The phonons' own mesh wasn't refined. The phonons were calculated directly at none of the wavevectors that would double the primitive cell, so an instability there could be missed."]}, "run_times": {"this_property": ["r²SCAN single point, 2 runs (12 atoms): 16 s (60 k-points) and 43 s (480 k-points) on 4 vCPUs (Intel Xeon).", "r²SCAN relaxation (12 atoms, 243 k-points, 4 steps): 83 s on 4 vCPUs (AMD EPYC 7R43).", "r²SCAN DFPT electron–phonon coupling with its ground state, Boltzmann resistivity and Eliashberg equations (12 atoms, 243 k-points, 9-point q-mesh, 4,608-point fine k- and q-mesh): 78 min on 60 vCPUs (Intel Xeon).", "Together these used 78 vCPU-hours."]}}